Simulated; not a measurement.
{"formula": "C18H32N4O4", "space_group": "P-1", "property": "spin–orbit splittings at the band edges", "method": {"name": "r²SCAN with spin–orbit coupling", "program": "dft", "known_error": "In our tests on 11 semiconductors with no atom heavier than tellurium, r²SCAN's split-off energies were typically 5% under the measured ones (in Carrier and Wei, arXiv:cond-mat/0403409), while its gaps are usually too narrow, and its spin splittings have had only one test against measurement (Sakano et al., arXiv:1205.3005)."}, "notes": ["The bands, and so the gap, were made self-consistent with spin–orbit coupling, with no atom moved.", "The crystal has an inversion, which with time reversal keeps every level twofold, so no band's spins are split.", "Coordinates of k are in the reciprocal axes of the conventional cell.", "The remaining notes are on the crystal's structure and ground state.", "In a crystal of molecules, the gap in r²SCAN+rVV10 was typically 35 to 45% narrower than by G₀W₀ in our tests."], "values": {"r²SCAN_gap_without_the_coupling_eV": 4.88, "r²SCAN_gap_with_the_coupling_eV": 4.88, "valence_top_at": "zone-boundary point k = (0.5, 0.5, 0.5)", "conduction_bottom_at": "near k = (0.33, 0.42, 0.33)", "valence_spin_splitting_meV": 0, "valence_spin_splitting_coefficient_α_eV_Å": 0, "conduction_spin_splitting_meV": 0, "conduction_spin_splitting_coefficient_α_eV_Å": 0}, "structure": {"cell": {"a": 5.858, "b": 7.195, "c": 12.085, "alpha": 72.76, "beta": 87.37, "gamma": 87.02}, "sites": [["C", "2i", -0.0096, 0.3439, 0.3256], ["C", "2i", 0.02, 0.7877, 0.0249], ["C", "2i", 0.1569, 0.9205, 0.9249], ["C", "2i", 0.2052, 0.1084, 0.9515], ["C", "2i", 0.2377, 0.301, 0.3643], ["C", "2i", 0.2606, 0.3278, 0.4837], ["C", "2i", 0.3434, 0.2448, 0.8553], ["C", "2i", 0.3164, 0.0938, 0.3667], ["C", "2i", 0.4269, 0.4606, 0.1736], ["H", "2i", 0.0252, 0.6683, 0.7615], ["H", "2i", 0.0142, 0.3467, -0.0054], ["H", "2i", 0.0599, 0.9554, 0.8455], ["H", "2i", 0.0677, 0.5097, 0.6737], ["H", "2i", 0.1221, 0.7604, 0.6156], ["H", "2i", 0.1185, 0.7478, 0.1041], ["H", "2i", 0.1507, 0.2298, 0.5479], ["H", "2i", 0.2117, 0.4771, 0.4825], ["H", "2i", 0.2164, 0.99, 0.4334], ["H", "2i", 0.3039, 0.0745, 0.0307], ["H", "2i", 0.3166, 0.8467, 0.9079], ["H", "2i", 0.2943, 0.0679, 0.2837], ["H", "2i", 0.4049, 0.3865, 0.9749], ["H", "2i", 0.436, 0.2956, 0.5127], ["H", "2i", 0.4592, 0.5475, 0.3138], ["H", "2i", 0.5033, 0.9335, 0.6124], ["O", "2i", 0.3698, 0.2284, 0.7573], ["O", "2i", 0.3467, 0.3546, 0.122], ["N", "2i", 0.3882, 0.4442, 0.2857], ["N", "2i", 0.4324, 0.3911, 0.8892]], "relaxed_in": "r²SCAN+rVV10", "starting_structure": "a measured one from the Crystallography Open Database"}, "ground_state": {"method": "r²SCAN+rVV10", "program": "dft", "energy_above_hull_meV_per_atom": 81, "magnetic_order": "none"}, "notes_on_the_results": {"notes": ["Without the coupling, neither edge is a threefold level that lies clear of the other bands, so no split-off energy is given.", "The remaining notes are on the crystal's structure and ground state.", "Its volume ends 9% smaller than in the measured structure from which it began. The calculation leaves out thermal and zero-point expansion."]}, "run_times": {"this_property": ["r²SCAN single point, 2 runs (58 atoms): 7 s (24 k-points) and 18 s (96 k-points) on 16 vCPUs (AMD EPYC).", "r²SCAN single point with band energies, 2 runs (58 atoms, 24 k-points): 14 s (bands at 53 k-points) and 25 s (bands at 105 k-points) on 16 vCPUs.", "r²SCAN+SOC single point with band energies (58 atoms, 24 k-points, with a search for the band edges over many further k-points): 21 s on 16 vCPUs (AMD EPYC).", "Together these used 23 vCPU-minutes."]}}